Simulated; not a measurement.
{"formula": "MnS", "space_group": "P6_3mc", "property": "phonon spectrum", "method": {"name": "harmonic phonons by finite displacements in r²SCAN", "program": "The DFT code for the forces and phonopy 4.13 for the interpolation, with our own scripts for the force constants and sums", "known_error": "In our tests of r²SCAN on magnetic insulators, mostly with a U, the highest optical frequency at Γ, without any longitudinal shift, was typically 1% from the measured one and at worst 35% (17 crystals), and the entropy, which lacks the spins' part, up to 22% too low (4)."}, "notes": ["The force constants are from frozen waves at 8 distinct wavevectors, on a superlattice that is at least 7 Å across.", "In its magnetic state the force constants repeat in a cell 2 times the primitive one, in which modes are counted.", "The LO–TO splitting is from Born charges and ε∞ found by perturbation theory with PBEsol+U, on the crystal as relaxed in PBEsol+U, with a U of 3.9 eV on Mn, so the longitudinal modes and the highest frequency are less sure than the rest.", "The modes are counted in a larger cell than the crystal's primitive one, and each wave holds several of the crystal's own. So Γ, the zone's boundary and a wave that doubles the cell are here the larger cell's, and no frequency counts as the crystal's value at one of those.", "On a superlattice under 10 Å across the displacements may be off by 5% or more, since it has few of the long waves on which they rest.", "The sums over the modes are given whether or not the crystal survives to each temperature, and leave out anharmonicity, thermal expansion and the spins' part.", "An instability between the calculated wavevectors could be missed, as could a weak one to a uniform strain.", "The Debye temperature is that of a Debye spectrum with the same mean frequency, and can lie far from the usual one, which rests on the sound waves.", "The dispersion's lines are in the reciprocal axes of the conventional cell, and run from Γ up to the wave that doubles the cell in which modes are counted, so each point also has the modes that are folded onto it. A point with * is interpolated, which is least sure for the lowest branches, and can make a real mode imaginary. At ζ = 0 the longitudinal modes have their shift for that direction. On a superlattice under 10 Å across, a low mode with * can be off by half or more, as one was in our test of HfVGe. The moments make some equivalent directions unlike. Each line is only one of those, and its indices don't say which.", "Wavevectors q are in the reciprocal axes of the conventional cell.", "The remaining notes are on the crystal's structure and ground state.", "r²SCAN can choose the wrong magnetic order, or give one to a crystal that really has none."], "caution": "The crystal's structure or ground state is in some doubt; see the notes after the results.", "values": {"has_imaginary_modes": false, "highest_frequency_cm-1": 349, "dispersion_in_the_larger_cell_cm-1": {"(ζ, 0, 0)": {"ζ = 0": [0, 0, 0, 61, 63, 64, 80, 87, 107, 177, 190, 204, 276, 277, 281, 281, 284, 290, 297, 300, 301, 307, 311, 348], "ζ = 1/8*": [21, 27, 57, 65, 74, 81, 85, 94, 107, 171, 189, 203, 271, 279, 280, 283, 287, 292, 296, 299, 303, 309, 311, 343], "ζ = 1/4*": [41, 52, 69, 76, 88, 101, 106, 110, 116, 164, 192, 200, 268, 277, 282, 285, 288, 295, 296, 298, 306, 309, 314, 331], "ζ = 3/8*": [56, 71, 75, 79, 82, 91, 106, 110, 156, 170, 202, 203, 272, 276, 285, 286, 288, 290, 297, 299, 304, 309, 316, 318], "ζ = 1/2": [62, 62, 84, 84, 84, 84, 103, 103, 174, 174, 204, 204, 278, 278, 286, 286, 287, 287, 298, 298, 304, 304, 315, 315]}, "(ζ, ζ, 0)": {"ζ = 0": [0, 0, 0, 61, 63, 64, 80, 87, 107, 177, 190, 204, 276, 277, 281, 284, 284, 289, 297, 300, 301, 307, 313, 345], "ζ = 1/6*": [54, 54, 61, 61, 87, 87, 104, 104, 126, 126, 194, 194, 275, 275, 284, 284, 290, 290, 300, 300, 309, 309, 321, 321], "ζ = 1/4*": [41, 52, 69, 76, 88, 101, 106, 110, 116, 164, 192, 200, 268, 277, 282, 285, 288, 295, 296, 298, 306, 309, 314, 331], "ζ = 1/3*": [57, 60, 84, 89, 94, 101, 108, 112, 125, 186, 189, 193, 270, 273, 284, 286, 288, 293, 297, 300, 301, 312, 315, 329], "ζ = 1/2": [62, 62, 84, 84, 84, 84, 103, 103, 174, 174, 204, 204, 278, 278, 286, 286, 287, 287, 298, 298, 304, 304, 315, 315]}, "(0, 0, ζ)": {"ζ = 0": [0, 0, 0, 61, 63, 64, 80, 87, 107, 177, 190, 204, 276, 280, 281, 284, 286, 290, 297, 298, 300, 307, 313, 346], "ζ = 1/8*": [13, 14, 35, 60, 63, 64, 79, 86, 103, 180, 186, 205, 277, 280, 281, 284, 286, 291, 297, 298, 300, 309, 312, 344], "ζ = 1/4*": [26, 27, 57, 60, 68, 68, 76, 85, 95, 174, 187, 205, 280, 281, 282, 283, 286, 292, 295, 297, 300, 310, 313, 340], "ζ = 3/8*": [37, 38, 53, 55, 73, 74, 82, 85, 101, 154, 194, 204, 281, 282, 283, 284, 286, 293, 293, 296, 301, 306, 319, 333], "ζ = 1/2": [46, 46, 48, 48, 78, 78, 78, 78, 130, 130, 200, 200, 281, 281, 284, 284, 290, 290, 295, 295, 303, 303, 326, 326]}}, "density_of_states": {"bin_width_cm-1": 20, "percent_of_modes": [0, 1, 5, 13, 11, 5, 1, 2, 4, 7, 2, 0, 0, 5, 28, 15, 2, 0]}, "mean_frequency_cm-1": 202, "mean_frequency_by_element_cm-1": {"Mn": 160, "S": 245}, "debye_temperature_of_the_mean_frequency_K": 388, "widest_gap_cm-1": 59, "branch_groups": [{"branches": 12, "range_cm-1": [0, 205], "kinetic_energy_percent": {"Mn": 75, "S": 25}}, {"branches": 12, "range_cm-1": [264, 349], "kinetic_energy_percent": {"S": 75, "Mn": 25}}], "zero_point_energy_meV_per_atom": 37.6, "vibrational_free_energy_meV_per_atom": {"50 K": 37, "100 K": 33, "200 K": 16, "298 K": -12, "600 K": -138, "1000 K": -363}, "vibrational_entropy_J_per_K_mol_atoms": {"50 K": 3.9, "100 K": 10.6, "200 K": 22.5, "298 K": 31.1, "600 K": 47.7, "1000 K": 60.2}, "isochoric_heat_capacity_J_per_K_mol_atoms": {"50 K": 6.6, "100 K": 13.3, "200 K": 20.4, "298 K": 22.7, "600 K": 24.3, "1000 K": 24.7}, "isochoric_specific_heat_at_298_K_J_per_g_K": 0.521, "mean_on_site_force_constant_N_per_m": {"Mn": 110, "S": 129}, "rms_displacement_along_one_axis_at_298_K_Å": {"Mn": 0.131, "S": 0.124}, "rms_displacement_along_one_axis_at_0_K_Å": {"Mn": 0.053, "S": 0.055}, "rms_displacement_by_axis_at_298_K_Å": {"Mn": {"c": 0.133, "perpendicular to c": 0.13}, "S": {"c": 0.125, "perpendicular to c": 0.123}}}, "measured": ["Measured on MnS (NaCl type, Fm-3m): Debye temperature 419 K (from elastic constants).", "Measured on MnS (Fm-3m): Debye temperature 318 K (diffraction, neutral-atom scattering factors, X-ray Debye-Waller factors).", "Measured on MnS (alabandite, Fm-3m): heat capacity 49.98 J/(mol K) (298 K).", "Measured on MnS (Fm-3m): heat capacity 50 J/(mol K) (298 K).", "Measured on MnS (Fm-3m): heat capacity 49.94 J/(mol K) (298.15 K).", "Measured on MnS (Fm-3m): standard entropy 78.2 J/(mol K), or 39.1 J/(K·mol of atoms) (298.15 K, evaluated table of thermochemical data).", "Measured on MnS (Fm-3m): standard entropy 78.2 J/(mol K) (298.15 K, evaluated table of thermochemical data).", "Measured on MnS (green, I, Fm-3m): standard entropy 18.7 cal/(mol K)."], "structure": {"cell": {"a": 3.92, "c": 6.426}, "sites": [["Mn", "2b", "1/3", "2/3", 0], ["S", "2b", "1/3", "2/3", 0.3744]], "relaxed_in": "r²SCAN", "starting_structure": "a calculated one from the Materials Project"}, "ground_state": {"method": "r²SCAN", "program": "dft", "energy_above_hull_meV_per_atom": 0, "magnetic_order": "antiferromagnetic"}, "notes_on_the_results": {"notes": ["At Γ the optical modes are at 61, 63, 64, 80, 87, 107, 177, 190, 204, 276, 277, 280, 281, 284, 286, 290, 297, 300, 301, 307 and 313 cm⁻¹. That is without the field of a longitudinal wave, with which the highest is 349 cm⁻¹.", "On the zone's boundary, where a wave doubles the cell, the lowest mode at each point is 46 cm⁻¹ at q = (0, 0, 1/2), 47 cm⁻¹ at q = (1/4, 0, 0), 62 cm⁻¹ at q = (1/2, 0, 0), 66 cm⁻¹ at q = (1/4, 0, 1/2), 72 cm⁻¹ at q = (1/4, 1/4, 1/2), 74 cm⁻¹ at q = (1/2, 0, 1/2) and 77 cm⁻¹ at q = (1/4, 1/4, 0). The softest has 65% of its kinetic energy on Mn and 35% on S, and moves the atoms mostly perpendicular to c.", "The forces are those of its calculated antiferromagnetic order at 0 K.", "The remaining notes are on the crystal's structure and ground state.", "In its magnetic order, a distortion strains the crystal by up to 0.3%, which is averaged out in the structure that is given.", "Without a U, the gap in r²SCAN of a compound with moments on an open d shell can be several times too narrow."]}, "run_times": {"this_property": ["r²SCAN single point (16 atoms, 64 k-points, spin-polarised): 39 s on 4 vCPUs (AMD EPYC).", "r²SCAN single point, 56 runs (spin-polarised): from 11 s (16 atoms, 64 k-points) to 36 s (32 atoms, 32 k-points) on 16 vCPUs (AMD EPYC), summing to 21 min.", "PBEsol+U single point, 2 runs (16 atoms, spin-polarised): 14 s (36 k-points) and 26 s (120 k-points) on 4 vCPUs (AMD EPYC).", "PBEsol+U relaxation (16 atoms, 36 k-points, spin-polarised, 5 steps): 9 s on 16 vCPUs (AMD EPYC).", "PBEsol+U single point with band energies, 2 runs (16 atoms, 120 k-points, spin-polarised): 7 s (bands at 8 k-points) and 24 s (bands at 66 k-points) on 16 vCPUs (AMD EPYC).", "PBEsol+U DFPT permittivity and Born charges with their ground state (16 atoms, 48 k-points, further k-points of its own for the field's response, spin-polarised): 42 s on 16 vCPUs (AMD EPYC).", "phonopy, phonon spectrum and thermal properties from given force constants (8 atoms): 2 s on 4 vCPUs (AMD EPYC).", "phonopy, phonon density of states from given force constants (8 atoms): 2 s on 4 vCPUs (AMD EPYC).", "phonopy, phonon dispersion from given force constants (8 atoms): 2 s on 4 vCPUs (AMD EPYC).", "Together these used 6.0 vCPU-hours."]}}